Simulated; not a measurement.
{"formula": "In7GaP8", "space_group": "F-43m", "property": "point defect", "of": {"defect": "P on Ga's site"}, "method": {"name": "DD-RSH-CAM supercell at one k-point, with the atoms held where r²SCAN+rVV10 left them after a search in PBEsol, and corrected for its size", "program": "VASP 6.6.1, with our DFT code for the band gap and the permittivities, and pydefect 0.10.1 for the correction", "known_error": "This sort of defect wasn't checked systematically, but donors' levels deeper than 0.1 eV were 0.4 eV from measured ones on average, and anion vacancies' 0.2 eV."}, "notes": ["Charges from +2 to 0 were calculated, in a supercell of 64 atoms whose images lie 11.7 Å apart. There, at one mean-value k-point, away from Γ, VASP relaxed eight defect structures with PBEsol, and then, with r²SCAN+rVV10, the best at each charge that the defect held. A relaxation stops, often at its first step in the second functional, once it is predicted to gain under 4 meV more in the first or 8 meV in the second, and that gain is counted. One that runs out of steps may have up to 50 meV left. The size correction (after Kumagai and Oba) uses a static permittivity of 12.5.", "Only the nearest neighbours are listed, so longer bonds may be left out."], "caution": "Some of these results are doubtful; see the notes after them.", "values": {"host_band_gap_eV": 1.46, "stable_charges": [2, 1, 0], "further_charges_may_be_stable": true, "transition_levels": [{"charges": "+2/+1", "above_valence_band_eV": 0.79, "below_conduction_band_eV": 0.67}, {"charges": "+1/0", "above_valence_band_eV": 1.01, "below_conduction_band_eV": 0.45}]}, "structure": {"cell": {"a": 11.661}, "sites": [["In", "4a", 0, 0, 0], ["In", "24g", 0.0004, 0.25, 0.25], ["Ga", "4b", 0.5, 0.5, 0.5], ["P", "16e", 0.3804, 0.3804, 0.3804], ["P", "16e", 0.875, 0.875, 0.875]], "relaxed_in": "r²SCAN+rVV10", "starting_structure": "an ordered model of a disordered alloy, made by putting other elements into a structure from the Materials Project or the Crystallography Open Database and relaxing it with the learned potential PET-OMat"}, "ground_state": {"method": "r²SCAN+rVV10", "program": "our DFT code", "energy_above_hull_meV_per_atom": 14, "magnetic_order": "none"}, "notes_on_the_results": {"notes": ["VASP then ran DD-RSH-CAM on three of the defect's structures and on the perfect cell, with the atoms held. Those are the states that were stable in r²SCAN or might become so, and the hybrid hasn't tested any other charge. The valence-band top is the perfect cell's highest level, moved by r²SCAN's step from its k-point to the true top, and the gap of 1.5 eV is DD-RSH-CAM's by our DFT code. DD-RSH-CAM's share of exact exchange falls from 100% at short range to 10% at long range, which is the inverse of the crystal's electronic permittivity, and is half way between at 0.4 Å.", "As the Fermi level rises through the gap, the defect's charge goes from +2 to +1, then 0. (+2/+1) lies 0.79 eV above the valence-band top and 0.67 eV below the conduction-band bottom. (+1/0) lies 1.01 eV above the valence-band top and 0.45 eV below the conduction-band bottom. No negative state was found to be stable in the gap.", "Counting from the valence-band top, the study from r²SCAN+rVV10's energies, in HSE06's gap of 1.4 eV, has (+2/+1) at 0.63 eV; (+1/0) at 0.85 eV. That puts (+2/+1) 0.77 eV and (+1/0) 0.56 eV below HSE06's conduction-band bottom.", "At a charge of +2, it has 4 P at 2.26 Å, where Ga had 4 P at 2.41 Å. At a charge of +1, with one unpaired electron and 57% of the atoms' spin on four P, it has 4 P at 2.28 to 2.33 Å, where Ga had 4 P at 2.41 Å. At a charge of 0, it has 4 P at 2.33 to 2.44 Å, where Ga had 4 P at 2.41 Å.", "No run was made at a negative charge, since the search stops where PBEsol shows no level of the defect's own for more electrons, so such a state isn't ruled out. Not every starting structure settled in the search for a distortion that traps an electron at a charge of +2, so a lower state at a charge of +1 may have been missed.", "The charge +1 is stable by only 0.11 eV, which is within this method's error, so it may not be stable at all.", "The remaining notes are on the crystal's structure and ground state.", "At its size, the gap in r²SCAN+rVV10 is typically 20 to 40% too narrow, by our tests, and can be under half the real one."]}, "run_times": {"this_property": ["Our DFT code, r²SCAN DFPT permittivity and Born charges with their ground state (16 atoms, 4×4×4 k-mesh, 6×6×6 k-mesh for the density and further k-points of its own for the field's response): 37 s on 16 vCPUs (AMD EPYC).", "Our DFT code, RPA@r²SCAN dielectric matrix at one q-point with its ground state (16 atoms, 1 k-point, 1,654 empty bands, 150 eV screening cutoff): 19 s on 16 vCPUs (AMD EPYC).", "Our DFT code, DD-RSH-CAM single point (16 atoms, 4×4×4 k-mesh): 44 s on 16 vCPUs (AMD EPYC).", "Our DFT code, r²SCAN single point, 2 runs (16 atoms): 5 s (3×3×3 k-mesh) and 8 s (5×5×5 k-mesh) on 4 vCPUs (AMD EPYC).", "Our DFT code, r²SCAN single point with band energies, 3 runs (16 atoms): from 6 s (3×3×3 k-mesh, bands at 2 k-points) to 12 s (3×3×3 k-mesh, bands at 22 k-points) on 4 vCPUs (AMD EPYC), summing to 28 s.", "Our DFT code, HSE06 single point (16 atoms, 4×4×4 k-mesh): 46 s on 16 vCPUs (AMD EPYC).", "Our DFT code, r²SCAN DFPT Γ-point phonons, permittivity and Born charges with their ground state (16 atoms, 4×4×4 k-mesh, 6×6×6 k-mesh for the density and further k-points of its own for the field's response): 83 s on 16 vCPUs (AMD EPYC).", "pydefect, finite-size charge corrections, 8 runs: 2 to 3 s each on 4 vCPUs, summing to 18 s.", "Its runs, timed or not, include those on the perfect crystal, and the semilocal search for the defect's structures."]}}